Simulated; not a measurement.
{"formula": "BaSn2", "space_group": "I4_1/amd", "property": "optical response and colour of a metal", "method": {"name": "r²SCAN", "program": "dft", "known_error": "In our tests on 21 metals, its reflectance near 633 nm missed the measured one by 4 percentage points in the median, but by 19 to 28 in copper, TiN and AuAl₂, and in an earlier test by 38 in VN."}, "notes": ["The spectrum is that of independent particles, without local fields or spin–orbit coupling. The free electrons' damping isn't calculated, but taken as 0.1 eV. The transitions between bands are smeared by 0.1 eV, and their lifetimes, which would smooth peaks and dips, are left out.", "A reflectance is a flat surface's at normal incidence, and the colour is that of its mirror reflection in daylight. They and ε are means over polarisations. The film is free-standing and has that mean ε, and the sunlight is AM1.5G. The sphere is far smaller than the wavelength, and a value for a range is a mean over photon energy. The dip is the lowest clear local minimum from 390 to 750 nm, and its place is only rough.", "The lowest plasmon is taken as the first energy at which ε₁ rises through zero with an ε₂ under 2, or under 5 if that zero is sharp. The strongest peak of energy loss can lie far higher. Over 8 eV ε₁ often grazes zero, so the plasmon can be many eV wide, and another zero could have counted. Its energy hasn't been tested against measurement."], "values": {"unscreened_plasma_energy_of_free_electrons_eV": 2.93, "least_unscreened_plasma_energy_over_polarisations_eV": 2.44, "polarisation_of_plasmon_and_onset": "across c", "lowest_plasmon_eV": 10.65, "interband_onset_eV": null, "reflectance_percent": {"450 nm": 41, "550 nm": 39, "633 nm": 39, "650 nm": 42}, "permittivity_at_633_nm": {"ε1": 0.89, "ε2": 8.8}, "dip_in_reflectance": {"wavelength_nm": 590, "reflectance_percent": 34}, "interband_ε2": {"0.5 eV": 28, "0.75 eV": 36, "1 eV": 37, "1.25 eV": 24, "1.5 eV": 14, "2 eV": 8.5, "3 eV": 12, "5 eV": 6.7}, "colour_CIELAB": {"L*": 68, "a*": -3, "b*": -4, "C*": 5}, "sunlight_absorbed_by_an_opaque_piece_percent": 49, "daylight_through_a_10_nm_film_percent": 38, "width_of_hyperbolic_range_eV": 0.0, "absorption_of_a_small_sphere_in_water_um2_per_um3": {"400 to 700 nm": 18, "700 to 1350 nm": 8.5}, "mean_interband_ε2_from_800_to_2500_nm": 29}, "structure": {"origin_choice": 2, "cell": {"a": 5.15, "c": 16.502}, "sites": [["Ba", "4a", 0, 0.75, 0.125], ["Sn", "8e", 0, 0.25, 0.2903]], "relaxed_in": "r²SCAN", "starting_structure": "a guess, made by putting other elements into another crystal's structure, and relaxing or resizing it with learned potentials"}, "ground_state": {"method": "r²SCAN", "program": "dft", "energy_above_hull_meV_per_atom": 68, "magnetic_order": "none"}, "notes_on_the_results": {"notes": ["The free electrons' plasma energy is 2.93 eV (3.2 across c and 2.4 along c). The plasmon is given for light polarised across c, where the crystal conducts best. That polarisation's ε₁ first rises through zero at 0.55 eV, but with an ε₂ of 29 that is too damped to count as a plasmon. The lowest zero that is sharp, or has little loss, is the plasmon at 10.65 eV.", "Up to 8 eV, the mean ε₂ of the transitions between bands has local peaks of 41 at 0.9 eV and 13 at 2.4 eV. For light polarised across c, the ε₂ of the transitions between bands is already over 1 at 0.3 eV, the lowest energy that is looked at, so no onset is given. A clear window, in which it stays under 1 just above the plasmon, is looked for only where the plasmon lies under 5 eV.", "At 633 nm, by axis, ε is −0.24 + 7.5i across c and 3.1 + 11i along c. Depending on the polarisation, it reflects 38% across c and 40% along c, a contrast of 2 points.", "Between 0.5 and 5 eV, a small sphere of it in water absorbs with its most prominent peak at 1.95 eV, where its cross-section for each volume is 20 μm² per μm³ and ε is −0.36 + 7.6i for the polarisation that absorbs most. By 5 eV that cross-section has risen further, to 76. The sphere's plasmon needs ε₁ near −3.5 and a small ε₂.", "From 2.52 eV to 3.36 eV, ε₁ is negative for one polarisation and positive for another, and that is the widest of several such stretches. But to count as hyperbolic it has to be larger in size than ε₂ in both, and no such range is 0.05 eV wide. Within that stretch it comes nearest at 2.96 eV, where ε is 4.3 + 10i across c and −3.2 + 14i along c.", "The remaining notes are on the crystal's structure and ground state.", "The crystal lies 68 meV per atom above another structure of this formula, a measured one (COD 8102994) in space group P-3m1."]}, "run_times": {"this_property": ["r²SCAN single point with independent-particle optics (6 atoms, 288 k-points, 144-point k-mesh for the optics, 108 bands, k·p interpolation between the k-points): 57 s on 4 vCPUs (Intel Xeon)."]}}